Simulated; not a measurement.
{"formula": "Ca5Si3", "space_group": "I4/mcm", "property": "surface energy and work function", "of": {"face": "(1 0 1)", "termination": "half a plane of Ca, with Ca at 0.28 Å and Si at 0.76 Å beneath it as cut"}, "method": {"name": "r²SCAN on a slab", "program": "dft", "known_error": "In our r²SCAN tests, work functions were 0.2 eV too low on average and up to 0.7 (37 faces of 16 crystals), and five elements' mean surface energies within 21% of measurement; compounds' are untested."}, "notes": ["The surface stress is rough: in our test on one face of a metal, it went from 0.8 to 1.9 N/m with the mesh and the thickness.", "The cut leaves half of one plane on each side, and a face that ends in a whole plane can have very different values.", "The cut breaks 17.3 Ca–Si (3.08 to 3.69 Å), 12.6 Ca–Ca (3.47 to 3.91 Å) and 1.6 Si–Si (2.42 Å) bonds per nm², for the two new faces together.", "The slab is bare and stoichiometric. A learned potential (PET-OMat) chose its cut and starting positions, from which r²SCAN relaxed it. A reconstruction may have been missed, and no other thickness was tried."], "structure": {"cell": {"a": 7.644, "c": 14.757}, "sites": [["Ca", "4c", 0, 0, 0], ["Ca", "16l", 0.181, 0.681, 0.1391], ["Si", "4a", 0, 0, 0.25], ["Si", "8h", 0.3879, 0.8879, 0]], "relaxed_in": "r²SCAN", "starting_structure": "a measured one from the Crystallography Open Database", "slab": {"atoms": 64, "thickness_A": 13.6, "surface_cell": {"a": 9.15, "b": 14.16, "gamma": 101.2}}}, "values": {"surface_energy_J_per_m2": 0.92, "work_function_eV": 2.98, "tensile_surface_stress_averaged_over_directions_N_per_m": 0.6, "outer_atoms_move_out_from_slab_middle_A": {"Ca": -0.13}}, "ground_state": {"method": "r²SCAN", "program": "dft", "energy_above_hull_meV_per_atom": 0, "magnetic_order": "none"}, "notes_on_the_results": {"notes": ["Another cut of this face gives 0.93 J/m², as the mean of its two sides."]}, "run_times": {"this_property": ["The learned potential PET-OMat, first guess at the structure, which DFT may not use (16 atoms): 9 s on 4 vCPUs (AMD EPYC).", "The learned potential PET-OMat, screening and relaxations of candidate slabs, 3 runs (at most 112 atoms): from 57 s (1 face) to 5.7 min (14 faces) on 16 vCPUs (AMD EPYC), summing to 7.9 min.", "r²SCAN relaxation in a fixed cell, 6 runs (cell with vacuum): from 20 s (32 atoms, 25 k-points, 4 steps) to 2.1 min (32 atoms, 20 k-points, 10 steps) on 16 vCPUs (AMD EPYC), summing to 6.9 min.", "r²SCAN single point, 10 runs: from 26 s (16 atoms, 576 k-points) to 85 s (32 atoms, 240 k-points) on 16 vCPUs (AMD EPYC), summing to 9.2 min.", "Together these used 6.4 vCPU-hours.", "These runs were for 6 cuts of its faces together."]}}